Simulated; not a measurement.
{"formula": "ZnH4C4O4", "space_group": "C2", "property": "effective masses", "method": {"name": "r²SCAN without spin–orbit coupling or phonons, as the bare bands' conductivity masses, averaged over each edge's carriers at 300 K", "program": "The DFT code and BoltzTraP2 26.3.1"}, "notes": ["A carrier's mass is the harmonic mean over directions.", "The distance to the next band is the least at one k-point, among the states within 0.1 eV of the edge.", "Coordinates of k are in the reciprocal axes of the conventional cell.", "The remaining notes are on the crystal's structure and ground state.", "The gap in r²SCAN is typically 20 to 30% too narrow, by our tests."], "caution": "Some of these results are doubtful; see the notes after them.", "values": {"electron_mass_mₑ": 3.3, "electron_masses_by_direction_mₑ": {"at 2° from a": 2.3, "at 2° from the normal to the ab plane": 4.2, "along b": 4.5}, "electron_density_of_states_mass_mₑ": 8.0, "effective_density_of_conduction_states_at_300_K_per_cm3": 5.7e+20, "conduction_bottom_at": "near k = (0.19, 0.19, −0.19)", "distance_to_the_next_conduction_band_eV": 0.3, "hole_mass_mₑ": 5.1, "hole_masses_by_direction_mₑ": {"at 20° from a": 3.6, "at 20° from the normal to the ab plane": 5.4, "along b": 7.9}, "hole_density_of_states_mass_mₑ": 5.2, "effective_density_of_valence_states_at_300_K_per_cm3": 2.9e+20, "valence_top_at": "zone-boundary point k = (1, 0, 0)", "distance_to_the_next_valence_band_eV": 0.02}, "structure": {"cell": {"a": 7.554, "b": 6.092, "c": 6.262, "beta": 108.68}, "sites": [["Zn", "2a", 0, 0, 0], ["H", "4c", 0.1202, 0.3458, 0.683], ["H", "4c", 0.2057, 0.5069, 0.5085], ["C", "4c", 0.0963, 0.4992, 0.5873], ["C", "4c", 0.1301, 0.681, 0.759], ["O", "4c", 0.0042, 0.808, 0.2503], ["O", "4c", 0.2116, 0.2015, 0.0916]], "relaxed_in": "r²SCAN", "starting_structure": "a measured one from the Crystallography Open Database"}, "ground_state": {"method": "r²SCAN", "program": "dft", "energy_above_hull_meV_per_atom": 102, "magnetic_order": "none"}, "notes_on_the_results": {"on_the_method": {"known_error": "We have no test on bands as narrow as its electrons' and holes', whose masses depend strongly on the functional, and whose real carriers often hop as small polarons."}}, "run_times": {"this_property": ["r²SCAN single point with band energies, 4 runs (13 atoms, 75 k-points): from 7 s (bands at 115 k-points) to 10 s (bands at 320 k-points) on 16 vCPUs (AMD EPYC), summing to 36 s.", "r²SCAN single point with band energies, 2 runs (13 atoms, 75 k-points): 8 s (bands at 1 k-point) and 11 s (bands at 28 k-points) on 4 vCPUs (AMD EPYC).", "BoltzTraP2, band interpolation and Boltzmann transport (13 atoms, 6 bands, 397 irreducible k-points): 9 s on 4 vCPUs (AMD EPYC).", "Together these used 11 vCPU-minutes."]}}